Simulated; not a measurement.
{"series": "Ions by the loss of Me from SiMe2Clₙ, in the gas", "what_changes": "the number of Cl ligands, n", "about": "These values are gathered from the members' own records, and the series may have further members that aren't given here. A pair of members is compared in the methods that have both. The methods disagree on it if two put it in opposite orders, each by more than any stated margin, and it's otherwise too close to tell if one is within that margin. Signs are counted likewise. A percentage is null where the mean size is within the margin. Agreement between methods doesn't show that they're right.", "quantities": [{"quantity": "the threshold at 0 K of dissociative attachment, with the electron on what is lost, in eV", "methods_and_checks": ["A threshold is the least energy that an electron has to bring for the parts at rest, with no barrier or resonance calculated, and a negative one means that the step gives out energy. Single points in PySCF, in a triple-zeta basis with diffuse functions (quadruple zeta for CCSD(T)), on ωB97X-D3(BJ) structures, with a shared spin–orbit shift and, unless the value is vertical, zero-point energy. A member may never have been made. Each ion has the lowest form that any start reached. Other isomers weren't searched for, and may lie lower. Thresholds of attachment aren't checked against measurements."], "members": [{"member": "e⁻ + SiMe2 → SiMe + CH3⁻", "ωB97M-V": 3.17, "PBE0-D3(BJ)": 3.13, "r²SCAN-D4": 3.04, "B2GP-PLYP-D3(BJ)": 3.11, "CCSD(T)": 3.08}, {"member": "e⁻ + SiMe2Cl → SiMeCl + CH3⁻", "ωB97M-V": 2.23, "PBE0-D3(BJ)": 2.61, "r²SCAN-D4": 2.64, "B2GP-PLYP-D3(BJ)": 2.45, "CCSD(T)": 2.3}, {"member": "e⁻ + SiMe2Cl2 → SiMeCl2 + CH3⁻", "ωB97M-V": 4.01, "PBE0-D3(BJ)": 3.91, "r²SCAN-D4": 3.78, "B2GP-PLYP-D3(BJ)": 3.95, "CCSD(T)": 3.94}], "agreement": {"margin": 0.05, "all methods": {"on_each_member's_sign": {"agree": 3, "disagree": 0}, "on_each_pair's_order": {"agree": 3, "disagree": 0}}, "PBE0-D3(BJ) against ωB97M-V": {"on_each_member's_sign": {"agree": 3, "disagree": 0}, "on_each_pair's_order": {"agree": 3, "disagree": 0}, "mean_difference": 0.08, "mean_absolute_difference_as_percent_of_the_mean_size": 5.5, "mean_absolute_difference_in_changes_between_members_as_percent_of_their_mean_size": 27.0}, "r²SCAN-D4 against ωB97M-V": {"on_each_member's_sign": {"agree": 3, "disagree": 0}, "on_each_pair's_order": {"agree": 3, "disagree": 0}, "mean_difference": 0.0167, "mean_absolute_difference_as_percent_of_the_mean_size": 8.2, "mean_absolute_difference_in_changes_between_members_as_percent_of_their_mean_size": 36.0}, "B2GP-PLYP-D3(BJ) against ωB97M-V": {"on_each_member's_sign": {"agree": 3, "disagree": 0}, "on_each_pair's_order": {"agree": 3, "disagree": 0}, "mean_difference": 0.0333, "mean_absolute_difference_as_percent_of_the_mean_size": 3.6, "mean_absolute_difference_in_changes_between_members_as_percent_of_their_mean_size": 15.7}, "CCSD(T) against ωB97M-V": {"on_each_member's_sign": {"agree": 3, "disagree": 0}, "on_each_pair's_order": {"agree": 3, "disagree": 0}, "mean_difference": -0.03, "mean_absolute_difference_as_percent_of_the_mean_size": 2.4, "mean_absolute_difference_in_changes_between_members_as_percent_of_their_mean_size": 9.0}}}, {"quantity": "the threshold at 0 K of dissociative ionisation, in eV", "methods_and_checks": ["A threshold is the least energy that an electron has to bring for the parts at rest, with no barrier or resonance calculated, and a negative one means that the step gives out energy. Single points in PySCF, in a triple-zeta basis with diffuse functions (quadruple zeta for CCSD(T)), on ωB97X-D3(BJ) structures, with a shared spin–orbit shift and, unless the value is vertical, zero-point energy. A member may never have been made. Each ion has the lowest form that any start reached. Other isomers weren't searched for, and may lie lower. The check that follows covers only the members that are marked as within it. On 16 measured thresholds of dissociative ionisation (of halomethanes, three hydrides and three carbonyls), ωB97M-V is off by a mean of 0.25 eV (2.1%), which passes the limit of 3% that was set beforehand, as do its trends."], "members": [{"member": "e⁻ + SiMe2 → SiMe⁺ + CH3 + 2 e⁻", "ωB97M-V": 10.01, "PBE0-D3(BJ)": 10.15, "r²SCAN-D4": 10.08, "B2GP-PLYP-D3(BJ)": 10.01, "CCSD(T)": 10.15}, {"member": "e⁻ + SiMe2Cl → SiMeCl⁺ + CH3 + 2 e⁻", "ωB97M-V": 10.85, "PBE0-D3(BJ)": 10.94, "r²SCAN-D4": 10.8, "B2GP-PLYP-D3(BJ)": 10.86, "CCSD(T)": 10.98}, {"member": "e⁻ + SiMe2Cl2 → SiMeCl2⁺ + CH3 + 2 e⁻", "ωB97M-V": 11.19, "PBE0-D3(BJ)": 11.16, "r²SCAN-D4": 11.01, "B2GP-PLYP-D3(BJ)": 11.13, "CCSD(T)": 11.25}], "agreement": {"margin": 0.05, "all methods": {"on_each_member's_sign": {"agree": 3, "disagree": 0}, "on_each_pair's_order": {"agree": 3, "disagree": 0}}, "PBE0-D3(BJ) against ωB97M-V": {"on_each_member's_sign": {"agree": 3, "disagree": 0}, "on_each_pair's_order": {"agree": 3, "disagree": 0}, "mean_difference": 0.0667, "mean_absolute_difference_as_percent_of_the_mean_size": 0.8, "mean_absolute_difference_in_changes_between_members_as_percent_of_their_mean_size": 14.4}, "r²SCAN-D4 against ωB97M-V": {"on_each_member's_sign": {"agree": 3, "disagree": 0}, "on_each_pair's_order": {"agree": 3, "disagree": 0}, "mean_difference": -0.0533, "mean_absolute_difference_as_percent_of_the_mean_size": 0.9, "mean_absolute_difference_in_changes_between_members_as_percent_of_their_mean_size": 21.2}, "B2GP-PLYP-D3(BJ) against ωB97M-V": {"on_each_member's_sign": {"agree": 3, "disagree": 0}, "on_each_pair's_order": {"agree": 3, "disagree": 0}, "mean_difference": -0.0167, "mean_absolute_difference_as_percent_of_the_mean_size": 0.2, "mean_absolute_difference_in_changes_between_members_as_percent_of_their_mean_size": 5.9}, "CCSD(T) against ωB97M-V": {"on_each_member's_sign": {"agree": 3, "disagree": 0}, "on_each_pair's_order": {"agree": 3, "disagree": 0}, "mean_difference": 0.11, "mean_absolute_difference_as_percent_of_the_mean_size": 1.0, "mean_absolute_difference_in_changes_between_members_as_percent_of_their_mean_size": 6.8}}}, {"quantity": "the threshold at 0 K of dissociative attachment, with the electron on what remains, in eV", "methods_and_checks": ["A threshold is the least energy that an electron has to bring for the parts at rest, with no barrier or resonance calculated, and a negative one means that the step gives out energy. Single points in PySCF, in a triple-zeta basis with diffuse functions (quadruple zeta for CCSD(T)), on ωB97X-D3(BJ) structures, with a shared spin–orbit shift and, unless the value is vertical, zero-point energy. A member may never have been made. Each ion has the lowest form that any start reached. Other isomers weren't searched for, and may lie lower. Thresholds of attachment aren't checked against measurements."], "members": [{"member": "e⁻ + SiMe2 → SiMe⁻ + CH3", "ωB97M-V": 2.52, "PBE0-D3(BJ)": 2.16, "r²SCAN-D4": 1.91, "B2GP-PLYP-D3(BJ)": 2.31, "CCSD(T)": 2.3}, {"member": "e⁻ + SiMe2Cl → SiMeCl⁻ + CH3", "ωB97M-V": 1.56, "PBE0-D3(BJ)": 1.6, "r²SCAN-D4": 1.49, "B2GP-PLYP-D3(BJ)": 1.59, "CCSD(T)": 1.53}, {"member": "e⁻ + SiMe2Cl2 → SiMeCl2⁻ + CH3", "ωB97M-V": 1.77, "PBE0-D3(BJ)": 1.78, "r²SCAN-D4": 1.69, "B2GP-PLYP-D3(BJ)": 1.78, "CCSD(T)": 1.77}], "agreement": {"margin": 0.05, "all methods": {"on_each_member's_sign": {"agree": 3, "disagree": 0}, "on_each_pair's_order": {"agree": 3, "disagree": 0}}, "PBE0-D3(BJ) against ωB97M-V": {"on_each_member's_sign": {"agree": 3, "disagree": 0}, "on_each_pair's_order": {"agree": 3, "disagree": 0}, "mean_difference": -0.103, "mean_absolute_difference_as_percent_of_the_mean_size": 7.0, "mean_absolute_difference_in_changes_between_members_as_percent_of_their_mean_size": 41.7}, "r²SCAN-D4 against ωB97M-V": {"on_each_member's_sign": {"agree": 3, "disagree": 0}, "on_each_pair's_order": {"agree": 3, "disagree": 0}, "mean_difference": -0.253, "mean_absolute_difference_as_percent_of_the_mean_size": 13.0, "mean_absolute_difference_in_changes_between_members_as_percent_of_their_mean_size": 56.3}, "B2GP-PLYP-D3(BJ) against ωB97M-V": {"on_each_member's_sign": {"agree": 3, "disagree": 0}, "on_each_pair's_order": {"agree": 3, "disagree": 0}, "mean_difference": -0.0567, "mean_absolute_difference_as_percent_of_the_mean_size": 4.3, "mean_absolute_difference_in_changes_between_members_as_percent_of_their_mean_size": 25.0}, "CCSD(T) against ωB97M-V": {"on_each_member's_sign": {"agree": 3, "disagree": 0}, "on_each_pair's_order": {"agree": 3, "disagree": 0}, "mean_difference": -0.0833, "mean_absolute_difference_as_percent_of_the_mean_size": 4.3, "mean_absolute_difference_in_changes_between_members_as_percent_of_their_mean_size": 22.9}}}]}